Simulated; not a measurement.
{"formula": "Co4Al5Si", "space_group": "C2/m", "property": "relaxed structure and formation energy", "method": {"name": "r²SCAN", "program": "dft", "known_error": "On alloys and other crystals with few anions or none in our tests, it missed measured formation enthalpies by 0.05 eV per atom and volumes by 1.5% on average. Its competing phases and elements may have used one too. Put on one zero, their energies agreed within 0.13 meV per atom in nine of ten, but about one magnetic run in fifty ended in another state."}, "notes": ["A learned potential took the relaxation's first steps, and DFT finished it. No distortion of lower symmetry was looked for, except any that an order of spins or orbitals brings, so the crystal may be unstable against one.", "The hull is built from a list of measured and predicted phases of these elements, in the same method. Most of those were relaxed by a learned potential and then loosely by DFT, which in a few left the potential's cell as it was.", "In our tests the cohesive energies of 22 transition metals missed by 0.4 eV per atom on average, and a compound carries its elements' errors in proportion.", "The states at the Fermi level are averaged over about 0.1 eV.", "A label such as Co1 counts that element's sites, in the structure's order.", "The formation energy is relative to ferromagnetic fcc Co (lower in r²SCAN than its usual form), fcc Al and diamond Si.", "Our list of phases has no other structure of this formula, so none was compared.", "r²SCAN puts the magnetic metals Cr, Fe and Co too low in energy beside many of their compounds, so one that has been made can seem unstable, most of all where that element is among its competing phases. In our tests, the formation energies of CoSb, Co₂P, Zr₂Co, HfCo₂, FeGe, FeSi and Cr₃Si lay about 0.1 to 0.2 eV per atom above measured ones, but those of Pt's alloys with Cr or Fe (CrPt₃, FePt, FePt₃ and Fe₃Pt) lay about as far below."], "structure": {"cell": {"a": 12.007, "b": 3.962, "c": 5.465, "beta": 91.25}, "sites": [["Co", "4i", 0.1573, 0, 0.7424], ["Co", "4i", 0.4919, 0, 0.2601], ["Al", "2a", 0, 0, 0], ["Al", "4i", 0.3268, 0, 0.5116], ["Al", "4i", 0.3281, 0, 0.9941], ["Si", "2c", 0, 0, 0.5]], "relaxed_in": "r²SCAN", "before_relaxation": {"source": "a calculated one from the Alexandria database", "space_group": "C2/m", "cell": {"a": 12.115, "b": 3.995, "c": 5.514, "beta": 91.39}, "sites": [["Co", "4i", 0.1577, 0, 0.7427], ["Co", "4i", 0.492, 0, 0.2605], ["Al", "2a", 0, 0, 0], ["Al", "4i", 0.3263, 0, 0.5111], ["Al", "4i", 0.3281, 0, 0.9931], ["Si", "2c", 0, 0, 0.5]]}}, "values": {"formation_energy_eV_per_atom": -0.384, "energy_above_hull_meV_per_atom": 99, "cohesive_energy_eV_per_atom": 4.54, "band_gap_eV": 0.0, "states_at_fermi_level_per_eV_per_atom": 0.54, "unenhanced_sommerfeld_coefficient_mJ_per_K2_per_mol_of_atoms": 1.27, "density_g_per_cm3": 5.09, "volume_Å3_per_atom": 13.0, "magnetic_order": "none", "dimensions_of_bonding": 3, "is_polar": false, "nearest_neighbours_Å": {"Co–Si": 2.28, "Co–Al": 2.38}, "neighbours": {"Co1": "1 Si at 2.28 Å, 7 Al at 2.38 to 2.45 Å and 2 Co at 2.67 Å", "Co2": "2 Si at 2.38 Å, 6 Al at 2.42 to 2.59 Å and 4 Co (1 at 2.63, 2 at 2.67 and 1 at 2.85 Å) [distorted anticuboctahedron]", "Al1": "6 Co (2 at 2.38 and 4 at 2.44 Å), 2 Si at 2.73 Å and 4 Al at 2.86 Å", "Al2": "5 Co at 2.42 to 2.49 Å, 4 Al (1 at 2.64, 2 at 2.71 and 1 at 2.83 Å) and 2 Si at 2.87 Å", "Al3": "5 Co (1 at 2.42, 3 at 2.45 and 1 at 2.59 Å) and 6 Al at 2.64 to 2.86 Å", "Si": "6 Co (2 at 2.28 and 4 at 2.38 Å) and 6 Al (2 at 2.73 and 4 at 2.87 Å)"}, "shortest_distances_of_other_pairs_Å": {"Si–Si": 3.96}, "lowest_mixture_of_other_formulas": [{"formula": "Co2Al3Si", "space_group": "Fd-3m", "share_of_atoms": 0.6, "formation_energy_eV_per_atom": -0.447, "structure_is_by_analogy": true}, {"formula": "CoAl", "space_group": "Pm-3m", "share_of_atoms": 0.4, "formation_energy_eV_per_atom": -0.537, "structure_is_from": "the Materials Project"}], "energy_above_that_mixture_meV_per_atom": 99}, "notes_on_the_results": {"notes": ["No lower state came from starting with parallel or opposed spins."]}, "run_times": {"relaxation_and_ground_state": ["The learned potential PET-OMat, first guess at the structure, which DFT may not use (10 atoms): 7 s on 4 vCPUs (Intel Xeon).", "r²SCAN single point, 11 runs: from 9 s (10 atoms, 72 k-points, spin-polarised) to 76 s (20 atoms, 135 k-points, spin-polarised, light settings) on 4 vCPUs, summing to 4.6 min.", "r²SCAN relaxation (10 atoms, 320 k-points, 7 steps): 19 s on 4 vCPUs (AMD EPYC 9R45).", "r²SCAN single point with band energies (10 atoms, 360 k-points, bands at 414 k-points): 32 s on 4 vCPUs (Intel Xeon 6975P-C).", "Together these used 22 vCPU-minutes."]}}